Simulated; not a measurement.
{"formula": "TaCoIrPt", "space_group": "Pmmm", "property": "altermagnetism and spin splitting", "method": {"name": "r²SCAN", "program": "dft", "known_error": "Its classing of a given order agreed with a second analysis for all 137 antiferromagnets in our tests, so it is as sure as the calculated order and structure."}, "notes": ["The values leave out spin–orbit coupling.", "The remaining notes are on the crystal's structure and ground state.", "r²SCAN puts the magnetic metals Cr, Fe and Co too low in energy beside many of their compounds, so one that has been made can seem unstable, most of all where that element is among its competing phases.", "r²SCAN can give a metal moments that are too large, or that the real one lacks, and can choose the wrong order."], "structure": {"cell": {"a": 3.82, "b": 3.815, "c": 3.928}, "sites": [["Ta", "1a", 0, 0, 0], ["Co", "1d", 0.5, 0, 0.5], ["Ir", "1f", 0.5, 0.5, 0], ["Pt", "1g", 0, 0.5, 0.5]], "relaxed_in": "r²SCAN", "starting_structure": "a calculated one from the Alexandria database"}, "values": {"is_altermagnet": false, "largest_spin_moment_within_a_sphere_μB": 1.59}, "ground_state": {"method": "r²SCAN", "program": "dft", "energy_above_hull_meV_per_atom": 25, "magnetic_order": "antiferromagnetic"}, "notes_on_the_results": {"notes": ["In the calculated order, spins are opposed in half of the Co–Co pairs at 3.82 Å and in none at 3.93 Å. The real crystal's pattern can be another.", "It isn't an altermagnet, since a translation takes one spin's atoms to the other's, which makes the two spins' bands the same at every k-point. None of the orders that were searched is one."]}}